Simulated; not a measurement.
{"formula": "KBaMnO4", "space_group": "Pnma", "property": "Bader charges", "method": {"name": "r²SCAN+U (U = 1.7 eV on Mn), with Bader's analysis of the density", "program": "our DFT code", "known_error": "In our tests on over 100 crystals, our DFT code's and VASP's mean charges of an element differed by 0.01 e in the median, and by about 0.3 e at most, in perchlorates, where our DFT code's match a calculation with all the electrons."}, "notes": ["A Bader charge is not an oxidation state: in a salt it's usually smaller, and in an alloy it also counts how the atoms share the space.", "Our own script averages the atoms' charges, and gives any maximum of the density on a bond between two like atoms of a non-metal or metalloid to those atoms.", "The remaining notes are on the crystal's structure and ground state.", "In our tests on oxides, the gap in r²SCAN with a U missed measured ones by 0.5 eV on average, and was about as often too wide as too narrow.", "r²SCAN+U can choose the wrong magnetic order, or give one to a crystal that really has none."], "caution": "The crystal's structure or ground state is in some doubt; see the notes after the results.", "values": {"mean_charges_e": {"K": 0.86, "Ba": 1.64, "Mn": 1.93, "O": -1.11}, "mean_basin_volumes_Å3": {"K": 19.3, "Ba": 23.4, "Mn": 7.6, "O": 16.4}}, "structure": {"cell": {"a": 7.779, "b": 5.802, "c": 10.285}, "sites": [["K", "4c", 0.1584, 0.25, 0.0807], ["Ba", "4c", 0.4906, 0.25, 0.8072], ["Mn", "4c", 0.2327, 0.25, 0.4184], ["O", "4c", 0.0156, 0.25, 0.4189], ["O", "4c", 0.3047, 0.25, 0.5743], ["O", "8d", 0.197, 0.51, 0.8428]], "relaxed_in": "r²SCAN+U (U = 1.7 eV on Mn)", "starting_structure": "a calculated one from the Materials Project"}, "ground_state": {"method": "r²SCAN+U", "program": "our DFT code", "energy_above_hull_meV_per_atom": 0, "magnetic_order": "ferromagnetic", "kind_of_order_is_decided_in_this_method": false}, "notes_on_the_results": {"notes": ["The remaining notes are on the crystal's structure and ground state.", "The magnetic order is undecided, since the lowest states are too close to rank with confidence.", "The gap depends on the order: in r²SCAN+U and on the same k-points, another state, with opposed spins and no net moment, has a gap that is 0.11 eV wider."]}, "run_times": {"this_property": ["Our DFT code, r²SCAN+U single point with Bader charges (28 atoms, 96 k-points, spin-polarised): 66 s on 16 vCPUs (AMD EPYC)."]}}